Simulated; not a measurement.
{"formula": "CaSn2F11", "space_group": "Ibam", "property": "a calculation that gave no result", "of": {"calculation": "magnetocrystalline anisotropy", "settings": {"functional": "r2SCAN", "self-consistent": false}}, "method": {"name": "magnetocrystalline anisotropy, for the crystal as relaxed in r²SCAN", "program": "dft"}, "notes": ["The remaining notes are on the crystal's structure and ground state.", "Where the moments lie on non-metals, the gap in r²SCAN can be far narrower than a hybrid functional's.", "r²SCAN can choose the wrong magnetic order, or give one to a crystal that really has none."], "caution": "The crystal's structure or ground state is in some doubt; see the notes after the results.", "structure": {"cell": {"a": 7.785, "b": 10.819, "c": 10.763}, "sites": [["Ca", "4a", 0, 0, 0.25], ["Sn", "8j", 0.2446, 0.2522, 0], ["F", "4d", 0.5, 0, 0], ["F", "8j", 0.0063, 0.6929, 0], ["F", "16k", 0.1773, 0.1326, 0.1257], ["F", "16k", 0.187, 0.1289, 0.3742]], "relaxed_in": "r²SCAN", "starting_structure": "a calculated one from the Alexandria database"}, "ground_state": {"method": "r²SCAN", "program": "dft", "energy_above_hull_meV_per_atom": 64, "magnetic_order": "ferromagnetic", "kind_of_order_is_decided_in_this_method": false}, "notes_on_the_results": {"notes": ["The anisotropy is not settled, since the spins' response to spin–orbit coupling comes out unstable in second variation. Self-consistent runs, which don't need that response, weren't made. An unstable response may be the method's fault, or the calculated collinear order may be no minimum.", "The remaining notes are on the crystal's structure and ground state.", "The crystal's relaxation moved far from the starting structure.", "The crystal's structure is within 0.1 Å of space group Cmmm.", "The magnetic order is undecided, since the lowest states are too close to rank with confidence."]}, "run_times": {"this_calculation": ["r²SCAN single point with force-theorem magnetic anisotropy, stopped by an error, 3 runs (28 atoms, 3×3×3 k-mesh, spin-polarised): 44 to 67 s each on 16 vCPUs (AMD EPYC), summing to 2.7 min.", "r²SCAN single point (28 atoms, 3×3×3 k-mesh, spin-polarised): 26 s on 4 vCPUs (AMD EPYC).", "pymatgen, Ewald sums of magnetic dipoles: 1 s on 4 vCPUs (AMD EPYC).", "Together these used 44 vCPU-minutes."]}}